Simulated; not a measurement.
{"formula": "Cs2Rh3S4", "space_group": "Fmmm", "property": "refractive index and optical absorption", "method": {"name": "r²SCAN+rVV10 by independent particles, moved to HSE06's gap, without excitons, local fields, phonons or spin–orbit coupling", "program": "dft", "known_error": "We have no test on magnets, and in our tests on 54 other crystals with direct gaps over 1.2 eV, it missed the refractive index measured below the gap by 3% on average."}, "notes": ["The onsets share the error of HSE06's gap. In our one test on a magnet of a 4d or 5d metal HSE06's gap was about 2 eV wider than the measured one, and in 44 magnetic insulators of 3d metals it missed by 0.7 eV on average.", "The remaining notes are on the crystal's structure and ground state.", "r²SCAN+rVV10 can choose the wrong magnetic order, or give one to a crystal that really has none."], "caution": "Some of these results are doubtful; see the notes after them.", "values": {"refractive_index_at_long_wavelengths": 2.63, "electronic_permittivity": 6.93, "refractive_index_at_589_nm": 3.04, "refractive_index_at_589_nm_by_polarisation": {"along a": 3.25, "along b": 3.24, "along c": 2.59}, "birefringence_at_long_wavelengths": 0.368, "birefringence_at_589_nm": 0.656, "abbe_number": null, "onset_of_direct_absorption_at_1_per_μm_eV": 2.04, "onset_above_band_gap_eV": 0.78, "onset_of_direct_absorption_at_10_per_μm_eV": 2.46, "direct_absorption_at_589_nm_per_μm": 1.7, "efficiency_of_an_ideal_solar_cell_0.5_μm_thick_by_direct_absorption_percent": 12.9}, "structure": {"cell": {"a": 6.035, "b": 10.325, "c": 14.508}, "sites": [["Cs", "8i", 0, 0, 0.3369], ["Rh", "4a", 0, 0, 0], ["Rh", "8e", 0.25, 0.25, 0], ["S", "16m", 0, 0.1674, 0.1076]], "relaxed_in": "r²SCAN+rVV10", "starting_structure": "a calculated one from the Alexandria database"}, "ground_state": {"method": "r²SCAN+rVV10", "program": "dft", "energy_above_hull_meV_per_atom": 0, "magnetic_order": "antiferromagnetic", "kind_of_order_is_decided_in_this_method": false}, "notes_on_the_results": {"notes": ["Every transition is moved up by 1.11 eV, which makes the least direct gap 1.65 eV, as in HSE06. The band gap in HSE06 is 1.27 eV, and without phonons nothing is absorbed between the two.", "The transition across r²SCAN+rVV10's least direct gap is forbidden or nearly so: its Kane energy 2|p|²/m is under 0.01 eV. The first transition at that point whose mean Kane energy is 1 eV or more lies 1.42 eV higher.", "Direct absorption that is under 1 per μm, but can still matter in a thick piece, begins at the least direct gap of 1.65 eV.", "Some polarisation reaches 1 per μm at 1.84 eV, and at 2.23 eV all of them do, a spread of 0.39 eV. By axis, it is first reached at 2.04 eV along a, 2.23 eV along b and 1.84 eV along c. In between, the strongest absorption falls back to 0.29 per μm, at 1.99 eV.", "Up to 9 eV, the mean ε₂, smoothed by 0.1 eV, has peaks of 8.2 at 3.1 eV, 13 at 4.1 eV, 5.9 at 6.2 eV and 5.2 at 8.6 eV.", "Light of 589 nm lies above the direct gap, so the index there is the real part of a complex one, which we haven't tested and which can change fast with the wavelength. The mean index rises by 0.4933 from 656 to 486 nm, for an Abbe number of 4.1, which doesn't count, since the crystal absorbs at or near those wavelengths.", "Sunlight (AM1.5G) offers 36.8 mA/cm² above the band gap of 1.27 eV, of which a film 500 nm thick on a mirror, with no reflection at its front, absorbs 14.7 by direct transitions. With only the radiative loss of a perfect absorber with that gap, a film's efficiency would be 12.9%. With so indirect a gap a real film also absorbs with a phonon's help, as silicon does, and could be far more efficient. That is as uncertain as the absorption near the edge.", "The shift exceeds the gap that it corrects, so the strength of the absorption near the edge is uncertain. Where that absorption is strong, the index is uncertain too, even at long wavelengths. In a magnet one shift for all transitions is crude, and those within an ion's own shell, which colour many such crystals, are missing.", "HSE06 can hold up moments and open a false gap in a compound of a 4d or 5d metal that is really a metal, as many ruthenates and molybdates are.", "The remaining notes are on the crystal's structure and ground state.", "The magnetic order is undecided, since the lowest states are too close to rank with confidence.", "Calculated moments can open a gap as narrow as this crystal's in one that is really a metal, as r²SCAN's do in TaSe₂, though a real gap may also be wider.", "The ground state leaves out spin–orbit coupling, which is strong on Rh, and can change or remove the moments, and with them the order and any gap."]}, "run_times": {"this_property": ["HSE06 single point with band energies (18 atoms, 24 k-points, bands at 5 k-points, spin-polarised): 18 min on 16 vCPUs (AMD EPYC).", "PBEsol+U single point, 2 runs (18 atoms, 9 k-points, spin-polarised): 8 to 9 s each on 4 vCPUs (Intel Xeon).", "PBEsol+U search for the lowest filling of the orbitals (18 atoms, 9 k-points, spin-polarised, light settings): 19 s on 4 vCPUs (Intel Xeon).", "HSE06 single point with band energies (18 atoms, 24 k-points, bands at 5 k-points, spin-polarised): 1.9 min on 32 vCPUs (Intel Xeon).", "r²SCAN+rVV10 single point with independent-particle optics (18 atoms, 96 k-points, 24-point k-mesh for the optics, 206 bands, k·p interpolation between the k-points, spin-polarised): 2.5 min on 16 vCPUs (Intel Xeon).", "r²SCAN+rVV10 single point with independent-particle optics (18 atoms, 96 k-points, 1 k-point for the optics, 57 empty bands, spin-polarised): 36 s on 16 vCPUs (Intel Xeon).", "Together these used 6.7 vCPU-hours."]}}